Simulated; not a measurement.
{"formula": "Lu2O3", "space_group": "Ia-3", "property": "a calculation that gave no result", "of": {"calculation": "a search for hops in a learned potential", "settings": {"ion": "Lu", "by": "interstitial"}}, "method": {"name": "a search for hops in a learned potential, for the crystal as relaxed in r²SCAN", "program": "UPET 0.3.1, and the DFT code"}, "notes": ["The remaining notes are on the crystal's structure and ground state.", "The gap in r²SCAN is typically 20 to 30% too narrow, by our tests."], "caution": "The crystal's structure or ground state is in some doubt; see the notes after the results.", "structure": {"cell": {"a": 10.359}, "sites": [["Lu", "8a", 0, 0, 0], ["Lu", "24d", 0.2831, 0, 0.25], ["O", "48e", 0.0975, 0.1417, 0.6299]], "relaxed_in": "r²SCAN", "starting_structure": "a calculated one from the Materials Project"}, "ground_state": {"method": "r²SCAN", "program": "dft", "energy_above_hull_meV_per_atom": 0, "magnetic_order": "none"}, "notes_on_the_results": {"notes": ["No barrier is given for interstitial Lu, since the search in the learned potential failed to reach the saddle of a hop that may decide the barrier, and a second search, in PET-OMat, gave no sound path either. So DFT had no sound path to calculate. The search ran in the learned potential PET-MAD, in a supercell of 80 atoms that repeats every 10.4 Å, with the crystal's lattice held. The interstitial and its saddles were then relaxed again in a cell of 320 atoms (17.9 Å), whose energies are given. The potential has no notion of charge. The interstitial can rest in several forms. Form A is at (0.12, 0.12, 0.12), with 6 O at 2.17 to 2.26 Å and 4 Lu at 2.79 Å. Form B, which is 0.61 eV higher, is at (0.25, 0.25, 0.25), with 6 O at 2.19 Å and 6 Lu at 2.87 Å. Form C, which is 0.23 eV higher, is a pair of Lu atoms 3.20 Å apart that share one Lu1 site. Energies are counted from the interstitial's lowest form. The interstitial's lowest hops are one from form A to form C, of 1.57 Å along ⟨111⟩, with its saddle at 0.31 eV (0.59 in the smaller cell); one from form A to form C, in which 3 atoms move together, by 3.68, 2.48 and 1.63 Å, at 1.60 eV; one from form A to form A, in which 2 atoms move together, by 3.96 and 2.48 Å, at 1.63 eV; another from form A to form A, in which 2 atoms move together, by 3.96 and 2.48 Å, at 1.63 eV; one from form C to form C, in which 3 atoms move together, by 3.81, 1.57 and 1.57 Å, at 1.65 eV. Of 28 candidate hops, 16 were followed to a saddle, and 9 of those proved to be several hops in a row. As the potential relaxes them, without DFT, the hops that it followed to a saddle cross the crystal in all three directions at 1.60 eV, which is at best an upper limit. That figure doesn't count as a value. Halfway along, and roughly relaxed by the potential in the smaller cell, one hop whose saddle wasn't reached lies at 0.80 eV. The search broke down there, so that is no result. Its band had its highest image at 24.20 eV when given up, which is no result either. The search was then repeated with PET-OMat as the potential. As the potential relaxes them, without DFT, the hops that it followed to a saddle cross the crystal in all three directions at 1.46 eV, which is at best an upper limit. That figure doesn't count as a value. Halfway along, and roughly relaxed by the potential in the smaller cell, one hop whose saddle wasn't reached lies at 0.07 eV. The search broke down there, so that is no result. Its band had its highest image at 50.94 eV when given up, which is no result either. Every barrier, place, length and energy here, but the perfect crystal's, comes from structures that the learned potential relaxed and DFT didn't. Fixed settings of the search for hops, unless a run says otherwise: BFGS relaxes the defect's forms to 0.015 eV/Å or for 150 steps, whichever comes first. A band starts with 5 to 9 images between its ends, and has springs of 1 eV/Å² and the improved tangent. FIRE moves it to 0.3 eV/Å or for 25 steps, and then, with its top image climbing and looser limits for the others, to 0.04 eV/Å or for 80 steps. A band that passes a resting place is split there. A top image that hasn't settled is then moved on its own, by BFGS. A hop is given up if its ends relax to other places, if over 0.12 eV/Å is left on its top image, or if an atom jumps over 2.2 Å between images. In a larger cell BFGS relaxes each form and saddle to 0.01 eV/Å or for 110 steps, with a saddle kept from moving along its band. Any band still running 120 minutes into the search is stopped, and so is any relaxation at 180 minutes. Within one search, any second potential only recalculates the energies, with no atom moved, and its figures aren't given here.", "In hindsight, the atoms don't move in step in the hops whose moves are 3.68, 2.48 and 1.63 Å; and 3.96 and 2.48 Å; and 3.81, 1.57 and 1.57 Å, though they're said to move together. At the top of each path, at least one of them has under a third of the fastest one's pace, for the length of its move.", "The remaining notes are on the crystal's structure and ground state.", "Learned potentials relaxed some other structures of this formula and put them higher, and DFT didn't calculate them, so one may still be lower."]}, "run_times": {"this_calculation": ["The learned potential PET-MAD, relaxations and nudged elastic bands for an interstitial's hops (81 atoms, at least 16 paths, minima and saddles relaxed again with 321 atoms): 1.9 h on 16 vCPUs (AMD EPYC).", "The learned potential PET-OMat, relaxations and nudged elastic bands for an interstitial's hops (81 atoms, at least 13 paths, minima and saddles relaxed again with 321 atoms): 42 min on 16 vCPUs (Intel Xeon).", "Together these used 41 vCPU-hours."]}}